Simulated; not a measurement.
{"formula": "Be2SnSiP4", "space_group": "I-4", "property": "surface energy and band edges", "of": {"face": "(1 0 1)", "terminations": ["Be, with P at 0.48 Å and Sn at 1.18 Å beneath it as cut", "P, with Be at 0.45 Å and P at 0.86 Å beneath it as cut"]}, "method": {"name": "r²SCAN on a slab, with HSE06 for the band edges that are marked so", "program": "dft", "known_error": "In our tests on ten faces, ionisation energies were on average 0.4 eV off in HSE06 and 0.8 in r²SCAN, and up to 1.1 and 1.7 too low (MgO), and seven faces' affinities 0.3 and 0.4 eV off on average, and up to 0.9 and 1.2; the surface energy is untested."}, "notes": ["The band edges given are the crystal's own.", "The surface stress is rough: in our test on one face of a metal, it went from 0.8 to 1.9 N/m with the mesh and the thickness.", "The cut breaks 9.7 Be–P (2.17 to 2.21 Å) and 3.2 Sn–P (2.49 Å) bonds per nm², for the two new faces together.", "The slab's two sides differ, so its energy and stress are their means, and any pair of numbers is in the order of the terminations.", "The slab is bare and stoichiometric. A learned potential (PET-OMat) chose its cut and starting positions, from which r²SCAN relaxed it, with its middle held. A reconstruction may have been missed.", "The values leave out spin–orbit coupling.", "The remaining notes are on the crystal's structure and ground state.", "The gap in r²SCAN is typically 20 to 30% too narrow, by our tests."], "caution": "Some of these results are doubtful; see the notes after them.", "structure": {"cell": {"a": 5.262, "c": 10.539}, "sites": [["Be", "2a", 0, 0, 0], ["Be", "2c", 0, 0.5, 0.25], ["Sn", "2b", 0, 0, 0.5], ["Si", "2d", 0, 0.5, 0.75], ["P", "8g", 0.2187, 0.2283, 0.1327]], "relaxed_in": "r²SCAN", "starting_structure": "a calculated one from the Open Quantum Materials Database", "slab": {"atoms": 40, "thickness_A": 23.5, "surface_cell": {"a": 5.26, "b": 6.45, "gamma": 114.1}}}, "values": {"mean_surface_energy_J_per_m2": 1.31, "ionisation_energy_eV": [5.3, 5.53], "electron_affinity_eV": [4.12, 4.36], "ionisation_energy_hse06_eV": [5.58, 5.57], "electron_affinity_hse06_eV": [3.95, 3.94], "work_function_eV": [5.21, 5.45], "mean_tensile_surface_stress_averaged_over_directions_N_per_m": 1.1, "outer_atoms_move_out_from_slab_middle_A": [{"Be": -0.88}, {"P": 0.01}]}, "ground_state": {"method": "r²SCAN", "program": "dft", "energy_above_hull_meV_per_atom": 18, "magnetic_order": "none"}, "notes_on_the_results": {"notes": ["The slab has no gap, because its faces have states of their own or charge passes between them. Moments or a larger reconstruction could open a gap and lower the energy.", "HSE06 was run on a mesh that is coarse for a slab with no gap, so its band edges are less sure.", "Another cut of this face gives 1.21 J/m², as the mean of its two sides."]}, "run_times": {"this_property": ["The learned potential PET-OMat, first guess at the structure, which DFT may not use (8 atoms): 8 s on 4 vCPUs (Intel Xeon).", "The learned potential PET-OMat, screening and relaxations of candidate slabs, 3 runs (at most 128 atoms): from 71 s (1 face) to 7.4 min (14 faces) on 16 vCPUs, summing to 9.9 min.", "r²SCAN single point, 26 runs: from 10 s (24 atoms, 16 k-points, cell with vacuum) to 4.4 min (80 atoms, 54 k-points, cell with vacuum) on 16 vCPUs (AMD EPYC), summing to 26 min.", "r²SCAN single point, 6 runs: from 9 s (8 atoms, 80 k-points) to 26 s (24 atoms, 9 k-points, cell with vacuum) on 4 vCPUs (AMD EPYC), summing to 89 s.", "r²SCAN relaxation in a fixed cell, 10 runs (cell with vacuum): from 14 s (24 atoms, 9 k-points, 5 steps) to 2.8 min (80 atoms, 24 k-points, 7 steps) on 16 vCPUs (AMD EPYC), summing to 10 min.", "r²SCAN single point with band energies, 2 runs (cell with vacuum): 53 s (40 atoms, 25 k-points, bands at 20 k-points) and 1.9 min (64 atoms, 18 k-points, bands at 22 k-points) on 16 vCPUs (AMD EPYC).", "r²SCAN single point with band energies, 2 runs (8 atoms, bands at 1 k-point): 6 s (4×4×4 k-mesh) and 8 s (5×5×5 k-mesh) on 4 vCPUs (AMD EPYC).", "HSE06 single point with band energies (8 atoms, 5×5×5 k-mesh, bands at 2 k-points): 9 s on 16 vCPUs (AMD EPYC).", "HSE06 single point, 4 runs (cell with vacuum): from 1.8 min (24 atoms, 9 k-points) to 47 min (48 atoms, 12 k-points) on 16 vCPUs (AMD EPYC), summing to 74 min.", "Together these used 33 vCPU-hours.", "These runs were for 5 cuts of its faces together."]}}